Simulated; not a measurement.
{"formula": "ZnO", "crystal": "ZnO", "space_group": "P6_3mc", "property": "how much a point defect lowers the lattice thermal conductivity", "of": {"defect": "Br on O's site", "site": "2b (0.3333, 0.6667, 0.3793)", "charge": 1, "unpaired_electrons": 0, "guest's_distance_from_that_site_in_r²SCAN_Å": 0.07, "masses_amu": {"Br": 79.9, "O": 16.0}, "1e20_per_cm3_as_percent_of_the_atoms": 0.12}, "series": ["Defects on O's site in ZnO, at a charge of +1, as scatterers of heat", "Br on O's site in ZnO, at each charge, as a scatterer of heat", "Br on O's site in different crystals, at a charge of +1, as a scatterer of heat"], "method": {"programs": "VASP 6.6.1 for the forces, phono3py 4.13 for three-phonon scattering and the Boltzmann equation, FourPhonon 1.3 for four-phonon scattering, and our own scripts for the sum over the three lowest branches, isotope scattering (by Tamura's formula), relaxations, force constants and T-matrix", "steps": ["The defect's spin and starting structure were taken from a separate search of ours in VASP, among several structures. By that search's energies in r²SCAN, set against HSE06's band edges, this is its stable charge for Fermi levels from 0 to 2.51 eV above the valence-band top, in a gap of 2.54 eV.", "It was relaxed in r²SCAN in supercells of 72 and 192 sites, and from r²SCAN's structure in HSE06 and in PBEsol in 72, each at that method's own lattice constants, in a uniform background charge. Since one k-point can distort a defect in the small supercell, r²SCAN relaxed it there with 3 symmetric ones, and the force that one alone then leaves was taken out of the other two methods' relaxations. Its distances and stretching constants are given for the large supercell in r²SCAN, and for the small one in the other two.", "In each of those, force constants were calculated for the guest and its first neighbours, and for any far-moved or spin-bearing atoms and their neighbours, by moves of ±0.02 Å, with symmetry used for equivalent atoms. In r²SCAN's small supercell that was done for the nearest 18 atoms, out to about the second neighbours, and every method takes the outer ones' part from there. HSE06 and PBEsol take the change from the small supercell to the large one from r²SCAN. Further out, to about 9 Å, the change in the force constants comes from the defect's strain and the pure crystal's third-order constants.", "Each phonon's rate of scattering is the T-matrix's, which holds to all orders for one defect in an endless crystal (after Mingo and others, 2010). It's averaged over the defect's orientations, multiplied by the concentration, and added to the phonon's other rates. A rate that is given for a frequency is a weighted mean over the phonons within about 12% of it, each scaled to it as the fourth power (or within about 20% and as the square, for the pure crystal's). So near a sharp resonance it can be far from the rate at that very frequency. Mass and bonds interfere, so their separate parts don't add up to the whole. A resonance here is a frequency at which one scattering channel's phase shift rises through an odd multiple of π/2, where that channel scatters as strongly as it can. It may be sharp or very broad, and is counted only if the shift goes on by at least 0.1π before it falls back. The shifts are found with the crystal's spectrum smoothed over about 0.2% of its highest frequency, so a resonance that needs a sharper feature of that spectrum, such as a flat band's edge, isn't counted. In 200 tests on coarser grids of frequencies and wavevectors, 96% gave the same result within 3%. In the others the lowest resonance moved by up to 60%, or was found on only one grid.", "The pure crystal was relaxed in each method, at 0 K and with no thermal expansion. HSE06's was relaxed in r²SCAN with the hybrid's change in the forces and stress added, as found in a supercell of 72 atoms.", "Its harmonic force constants come from moving each atom by ±0.02 Å, in r²SCAN in a supercell of 192 atoms. HSE06's and PBEsol's are those, plus the method's own difference from r²SCAN in 72 atoms. Each supercell has one k-point, away from Γ, and a cutoff of 420 eV. The dipoles' long-range part has VASP's Born charges in PBEsol, and the electronic permittivity in r²SCAN from our DFT code. It's multiplied by 1.09 in HSE06 and 0.88 in PBEsol, as fitted to their distant force constants.", "Its third- and fourth-order constants were fitted to the forces in small, randomly shaken supercells, in r²SCAN and in PBEsol. HSE06 has no fit of its own. It takes r²SCAN's, with the third order multiplied by 0.94, the ratio of the two methods' cubic forces in one shaken supercell.", "The conductivity is the lattice's alone, with three-phonon, four-phonon and natural isotope scattering, and is a mean over directions unless one is named. Relaxation times were summed over a mesh of 10,625 wavevectors, except in the three lowest branches, which our own script summed over 6,000 distinct ones that crowd towards Γ. There the three- and four-phonon rates are interpolated, with the three-phonon ones near Γ calculated on meshes two and four times as fine. For longer waves than were calculated, both are taken to fall as the square of the frequency. What the full solution of the Boltzmann equation adds to the relaxation times' result was taken from a mesh of 2,025 wavevectors, and the tunnelling between branches was added."], "known_error": "This method missed our pass mark against measurements at 300 K. For 11 impurities that give few free carriers, r²SCAN's added thermal resistivity is typically off by a factor of 1.6, either way, where the mark was 1.5. The worst three are off by 2.5 to 3, and the conductivity itself typically by 22%. Of 21 pairs of their samples that differ clearly, 15 are in the right order. A twelfth impurity gave no result. No oxide is in that check. It's much worse for dopants that give free carriers. For five in Si, 3C-SiC and GaN, the measured added resistivity is typically four times r²SCAN's, and can be far more, probably because the carriers' own scattering is left out. So these values aren't those of a crystal with that many free carriers. The change in the force constants is cut off beyond the nearest atoms, in every method alike. Against r²SCAN's own forces for a frozen sound wave, on ten dopants, that put the bonds' part of the scattering off by about 10% in the middle of the acoustic band, and by a typical factor of 1.5 (2.7 at worst) at the lowest frequencies tested, either way. Against published calculations of 12 defects, r²SCAN's added resistivity is within 40% for nine. For three shallow dopants it's about two to four times smaller than theirs, which we haven't explained."}, "results": {"r²SCAN": {"mean_conductivity_at_300_K_without_free_carriers_W_per_m_K": {"pure": 45.6, "1e17 per cm³": 45.5, "1e18 per cm³": 45.1, "1e19 per cm³": 41.3, "1e20 per cm³": 27.8, "1e21 per cm³": 11.6}, "defects_per_cm3_that_lower_it_by": {"a tenth": 1.1e+19, "half": 1.9e+20}, "with_1e20_defects_per_cm3": {"fall_at_300_K_percent": 39, "added_thermal_resistivity_at_300_K_m_K_per_kW": 14, "conductivity_at_300_K_with_part_of_the_scattering_W_per_m_K": {"the change of mass alone": 39.0, "the change of the bonds alone": 32.9}, "other_conductivities_W_per_m_K": {"across c, at 300 K": {"pure": 44.1, "with_defects": 26.7}, "along c, at 300 K": {"pure": 48.6, "with_defects": 30.1}, "at 200 K": {"pure": 77.9, "with_defects": 39.6}, "at 400 K": {"pure": 31.5, "with_defects": 21.5}, "at 600 K": {"pure": 18.9, "with_defects": 14.5}, "with boundaries that limit free paths to 20 nm, at 300 K": {"pure": 11.0, "with_defects": 8.84}, "with boundaries that limit free paths to 100 nm, at 300 K": {"pure": 22.2, "with_defects": 15.1}, "with boundaries that limit free paths to 1000 nm, at 300 K": {"pure": 36.3, "with_defects": 22.0}}, "below_which_half_of_the_heat_is_carried_by_relaxation_times_at_300_K": {"frequency_THz": {"pure": 2.4}, "free_path_nm": {"pure": 98}}, "mean_scattering_rates_of_phonons_at_300_K_per_ns": {"1.5 THz": {"by_the_defects": 7.3, "by_their_mass_alone": 1.0, "by_their_bonds_alone": 1.9, "in_the_pure_crystal": 14}, "2 THz": {"by_the_defects": 90, "by_their_mass_alone": 4.2, "by_their_bonds_alone": 19, "in_the_pure_crystal": 22}, "3 THz": {"by_the_defects": 59, "by_their_mass_alone": 16, "by_their_bonds_alone": 59, "in_the_pure_crystal": 72}, "4 THz": {"by_the_defects": 55, "by_their_mass_alone": 9.8, "by_their_bonds_alone": 52, "in_the_pure_crystal": 120}}}, "lowest_resonance": {"frequency_THz": 2.1}, "the_guest's_neighbours": [{"to": "3 Zn", "distance_Å": 2.45, "stretching_constant_eV_per_Å2": 3.7}, {"to": "1 Zn", "distance_Å": 2.51, "stretching_constant_eV_per_Å2": 2.8}], "O's_neighbours_in_the_pure_crystal": [{"to": "3 Zn", "distance_Å": 1.97, "stretching_constant_eV_per_Å2": 6.0}, {"to": "1 Zn", "distance_Å": 1.98, "stretching_constant_eV_per_Å2": 5.6}], "principal_stiffnesses_against_moving_that_atom_alone_eV_per_Å2": {"Br": [8.0, 8.3, 8.3], "O in the pure crystal": [12.5, 13.2, 13.2]}}, "HSE06": {"mean_conductivity_at_300_K_without_free_carriers_W_per_m_K": {"pure": 51.5, "1e17 per cm³": 51.5, "1e18 per cm³": 50.9, "1e19 per cm³": 46.3, "1e20 per cm³": 31.1, "1e21 per cm³": 13.5}, "defects_per_cm3_that_lower_it_by": {"a tenth": 9.8e+18, "half": 1.9e+20}, "with_1e20_defects_per_cm3": {"fall_at_300_K_percent": 40, "added_thermal_resistivity_at_300_K_m_K_per_kW": 13, "conductivity_at_300_K_with_part_of_the_scattering_W_per_m_K": {"the change of mass alone": 43.8, "the change of the bonds alone": 37.3}, "other_conductivities_W_per_m_K": {"across c, at 300 K": {"pure": 50.4, "with_defects": 30.4}, "along c, at 300 K": {"pure": 53.7, "with_defects": 32.7}, "at 200 K": {"pure": 88.8, "with_defects": 45.1}, "at 400 K": {"pure": 35.4, "with_defects": 23.8}, "at 600 K": {"pure": 21.1, "with_defects": 16.0}, "with boundaries that limit free paths to 20 nm, at 300 K": {"pure": 11.0, "with_defects": 8.77}, "with boundaries that limit free paths to 100 nm, at 300 K": {"pure": 22.6, "with_defects": 15.2}, "with boundaries that limit free paths to 1000 nm, at 300 K": {"pure": 39.1, "with_defects": 23.1}}, "below_which_half_of_the_heat_is_carried_by_relaxation_times_at_300_K": {"frequency_THz": {"pure": 2.3}, "free_path_nm": {"pure": 140}}, "mean_scattering_rates_of_phonons_at_300_K_per_ns": {"1.5 THz": {"by_the_defects": 5.6, "by_their_mass_alone": 0.87, "by_their_bonds_alone": 1.5, "in_the_pure_crystal": 11}, "2 THz": {"by_the_defects": 77, "by_their_mass_alone": 3.3, "by_their_bonds_alone": 13, "in_the_pure_crystal": 18}, "3 THz": {"by_the_defects": 58, "by_their_mass_alone": 20, "by_their_bonds_alone": 61, "in_the_pure_crystal": 66}, "4 THz": {"by_the_defects": 61, "by_their_mass_alone": 11, "by_their_bonds_alone": 59, "in_the_pure_crystal": 130}}}, "lowest_resonance": {"frequency_THz": 2.2}, "the_guest's_neighbours": [{"to": "3 Zn"}, {"to": "1 Zn", "distance_Å": 2.5, "stretching_constant_eV_per_Å2": 3.0}], "O's_neighbours_in_the_pure_crystal": [{"to": "3 Zn", "distance_Å": 1.98, "stretching_constant_eV_per_Å2": 5.6}, {"to": "1 Zn", "distance_Å": 1.99, "stretching_constant_eV_per_Å2": 5.2}], "principal_stiffnesses_against_moving_that_atom_alone_eV_per_Å2": {"Br": [8.0, 8.3, 8.3], "O in the pure crystal": [12.5, 13.2, 13.2]}}, "PBEsol": {"mean_conductivity_at_300_K_without_free_carriers_W_per_m_K": {"pure": 44.0, "1e17 per cm³": 43.9, "1e18 per cm³": 43.4, "1e19 per cm³": 39.6, "1e20 per cm³": 26.9, "1e21 per cm³": 11.4}, "defects_per_cm3_that_lower_it_by": {"a tenth": 1e+19, "half": 1.9e+20}, "with_1e20_defects_per_cm3": {"fall_at_300_K_percent": 39, "added_thermal_resistivity_at_300_K_m_K_per_kW": 14, "conductivity_at_300_K_with_part_of_the_scattering_W_per_m_K": {"the change of mass alone": 37.6, "the change of the bonds alone": 31.8}, "other_conductivities_W_per_m_K": {"across c, at 300 K": {"pure": 42.8, "with_defects": 25.9}, "along c, at 300 K": {"pure": 46.3, "with_defects": 28.9}, "at 200 K": {"pure": 75.2, "with_defects": 38.4}, "at 400 K": {"pure": 30.4, "with_defects": 20.6}, "at 600 K": {"pure": 17.9, "with_defects": 13.8}, "with boundaries that limit free paths to 20 nm, at 300 K": {"pure": 10.4, "with_defects": 8.33}, "with boundaries that limit free paths to 100 nm, at 300 K": {"pure": 20.8, "with_defects": 14.3}, "with boundaries that limit free paths to 1000 nm, at 300 K": {"pure": 34.5, "with_defects": 21.0}}, "below_which_half_of_the_heat_is_carried_by_relaxation_times_at_300_K": {"frequency_THz": {"pure": 2.2}, "free_path_nm": {"pure": 110}}, "mean_scattering_rates_of_phonons_at_300_K_per_ns": {"1.5 THz": {"by_the_defects": 10, "by_their_mass_alone": 1.1, "by_their_bonds_alone": 2.4, "in_the_pure_crystal": 13}, "2 THz": {"by_the_defects": 110, "by_their_mass_alone": 4.7, "by_their_bonds_alone": 27, "in_the_pure_crystal": 22}, "3 THz": {"by_the_defects": 57, "by_their_mass_alone": 15, "by_their_bonds_alone": 56, "in_the_pure_crystal": 77}, "4 THz": {"by_the_defects": 49, "by_their_mass_alone": 8.4, "by_their_bonds_alone": 46, "in_the_pure_crystal": 120}}}, "lowest_resonance": {"frequency_THz": 2.0}, "the_guest's_neighbours": [{"to": "3 Zn"}, {"to": "1 Zn", "distance_Å": 2.48, "stretching_constant_eV_per_Å2": 3.1}], "O's_neighbours_in_the_pure_crystal": [{"to": "4 Zn", "distance_Å": 1.97, "stretching_constant_eV_per_Å2": 5.6}], "principal_stiffnesses_against_moving_that_atom_alone_eV_per_Å2": {"Br": [7.8, 7.9, 7.9], "O in the pure crystal": [12.1, 12.6, 12.6]}}}, "structure": {"host": {"cell_in_Å": {"r²SCAN": {"a": 3.241, "c": 5.22}, "HSE06": {"a": 3.255, "c": 5.244}, "PBEsol": {"a": 3.236, "c": 5.225}}, "sites_in_r²SCAN": [["Zn", "2b", 0.3333, 0.6667, -0.0003], ["O", "2b", 0.3333, 0.6667, 0.3793]], "starting_structure": "a measured one from the Crystallography Open Database"}, "the_guest's_place_in_r²SCAN_as_fractions_of_the_cell": [0.333, 0.666, 0.366], "nearby_atoms_in_r²SCAN_in_Å_from_the_guest_with_x_along_a_and_y_in_the_plane_of_a_and_b": [["Br", 0.0, 0.0, 0.0], ["Zn", 1.99, -1.15, 0.86], ["Zn", 0.0, 2.3, 0.86], ["Zn", -1.99, -1.15, 0.86], ["Zn", 0.0, 0.0, -2.51], ["O", 1.67, -0.96, -2.64], ["O", 0.0, 1.93, -2.64], ["O", -1.67, -0.96, -2.64], ["Zn", 0.0, 0.0, 3.31], ["O", -1.66, 2.86, 0.06], ["O", 1.65, -2.87, 0.06], ["O", 3.31, 0.0, 0.06], ["O", 1.65, 2.86, 0.06], ["O", -3.31, 0.0, 0.06], ["O", -1.65, -2.87, 0.06], ["O", 1.65, -0.95, 2.76], ["O", 0.0, 1.91, 2.76], ["O", -1.65, -0.95, 2.76]]}, "notes": {"on all the methods": ["These values are for this defect alone, spread at random, with no clusters or precipitates. The higher concentrations may be far more than the crystal can dissolve.", "A charged defect comes with free carriers or with other defects that balance its charge, and their own scattering is left out, as is any heat that carriers conduct. For a shallow dopant, the free carriers can scatter more than the dopant does.", "The charge's pull on the ions is included only within the supercell. In 16 tests in r²SCAN, carrying it on to 11 Å by Coulomb's law typically raised the added resistivity by about 10% (from −4 to +21%), so it's probably a little low here, unless other charges screen that pull. The rates at the lowest frequencies typically rose by half, and at most nearly threefold, while some others fell. In 56 more tests it moved the lowest resonance by over 10% in about a tenth, and at most by a factor of two.", "Spin–orbit coupling is left out.", "In r²SCAN, the added resistivity at 1e20 per cm³ changes by 4.1% without the finest mesh of wavevectors, by relaxation times, and by 0.11% if the second neighbours' own force constants come from the strain alone.", "The pure crystal's own force constants and scattering rates were calculated once beforehand, in 715 core-hours, which the runs below leave out.", "VASP prints its BRMIX warning once in a charged cell's first, rough run, since that starts from neutral atoms' density. That one is harmless."]}, "run_times": ["r²SCAN relaxation in VASP, 4 runs (72 to 192 atoms): 764 to 4,147 s each on 32 vCPUs (AMD EPYC, Intel Xeon).", "r²SCAN relaxation in VASP (72 atoms): 175 s on 16 vCPUs (AMD EPYC).", "r²SCAN force constants in VASP, 2 runs (72 atoms): 2,459 to 3,283 s each on 16 vCPUs (AMD EPYC, Intel Xeon).", "the change in the force constants, and the supercell's stability, 8 runs: 1 to 3 s each on 4 vCPUs (AMD EPYC, Intel Xeon).", "r²SCAN force constants in VASP, 6 runs (192 atoms): 2,463 to 6,195 s each on 32 vCPUs (AMD EPYC, Intel Xeon).", "the T-matrix, and the Boltzmann equation in phono3py, 3 runs: 235 to 366 s each on 16 vCPUs (AMD EPYC).", "the scattering's phase shifts, for any resonances, 3 runs: 68 to 72 s each on 16 vCPUs (AMD EPYC).", "HSE06 relaxation in VASP (72 atoms): 700 s on 32 vCPUs (Intel Xeon).", "HSE06 force constants in VASP, 6 runs (72 atoms): 1,130 to 1,803 s each on 32 vCPUs (AMD EPYC, Intel Xeon).", "PBEsol relaxation in VASP (72 atoms): 283 s on 16 vCPUs (Intel Xeon).", "PBEsol force constants in VASP (72 atoms): 1,904 s on 16 vCPUs (Intel Xeon)."]}